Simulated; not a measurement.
{"fragment": "CH2CO", "formula": "C2H2O", "face": "δ-Ni₂Si(100)", "about": "Part of a network of reactions for the thermal atomic layer deposition of Ni2Si on itself. The slab was cut from the crystal at rev-vdW-DF2's lattice (a = 5.016, b = 3.715, c = 7.040 Å), and is 6.9 Å thick, with its lowest 44% of atoms held and Ni outermost. In rev-vdW-DF2 it had the lowest surface energy, by only 1 to 3%, of 57 endings of 9 low-index faces that aren't polar, each in its smallest cell, at chemical potentials midway between those of the film's equilibria with its two neighbouring solids. In rev-vdW-DF2's tests of this slab with Cl, CO and an adatom, a finer k-mesh than the energies' moved an energy of adsorption by up to 0.007 eV (0.5%), a wider cell (where the site was the same) by 0.009 eV (0.7%), and more held layers by 0.07 eV (5.0%), where the percentages are of those energies' mean size. The film is taken to be this form of the crystal, though it may grow in another, or be amorphous.", "method": "Plane-wave PAW DFT. rev-vdW-DF2 made the structures and vibrations, from starts that learned potentials proposed, and r²SCAN+rVV10, optB88-vdW and RPBE are single points on those structures. optB88-vdW is close kin to rev-vdW-DF2, so their agreement shows little, and RPBE has no dispersion, so it binds large fragments too weakly. A star marks what is adsorbed. Each fragment is alone in its cell on a clean face, where a film that grows is crowded and rough. Energies are electronic, with no zero-point energy unless they say so. The slab is Ni48Si24, with its lowest 32 atoms held, in a cell of 1.05 nm² by 22.5 Å, with a dipole correction. Its k-mesh is 2×2 shifted for structures and 3×3 for energies, which are extrapolated from a Gaussian smearing of 0.2 eV. Each energy had a search for lower electronic states. rev-vdW-DF2's also tested for a magnet, and the other methods have spin only where it found one. Free molecules and solids were relaxed in rev-vdW-DF2 too, in cells and meshes of their own, and each method has one cutoff for them and the slab. Atoms count as bonded within 1.22 times the sum of their covalent radii plus 0.1 Å, and hollows of different stacking aren't told apart. Wavenumbers are with the slab held still, so by the reduced mass the stretch of a bond to one of its atoms is too low, by up to about half where that atom is much the lighter.", "search": "The learned potential PET-MAD relaxed 112 starts, which were made by docking it at random sites. It then tried 64 changes to the lowest. Another learned potential relaxed 144 more starts. DFT relaxed 5 of the proposed structures.", "known_errors": ["Against 9 binding energies of H, O and small molecules on Ru, Rh and Ir, derived from measurements, the mean absolute error was 0.33 eV (29% of the mean size) in rev-vdW-DF2, 0.49 (43%) in r²SCAN+rVV10, 0.33 (29%) in optB88-vdW and 0.29 (25%) in RPBE. In rev-vdW-DF2, all of them were too strong. RPBE's error is mostly that of NH₃ and two alkanes, which it binds too weakly or not at all. In rev-vdW-DF2, 7 differences between them of over 0.2 eV (0.61 on average) were 25% off, and 100% had the right sign. So rev-vdW-DF2 missed our pass mark (0.2 eV and 25%, with differences under 50% off and 85% right in sign). Trends between faces are barely tested. No measured case had a halogen, a precursor or a large ligand, or was on Mo or a compound.", "A random 75 early fragments were searched again, about three times as hard and from another seed. In rev-vdW-DF2 that found a state over 0.1 eV lower (3% of a mean formation energy) in 6 of them, by at most 0.8 eV. The larger ones among them had had about 50 to 65 starts on PET-MAD, where later ones have 112."], "adsorption_energy_eV": {"reaction": "CH2CO(g) → CH2CO*", "rev-vdW-DF2": -1.41, "r²SCAN+rVV10": -1.65, "optB88-vdW": -1.34, "RPBE": -0.68, "range": "0.97 eV, 76% of their mean size (0.31 eV without RPBE)", "signs": "agree"}, "formation_energy_eV": {"reaction": "2 CH4(g) + H2O(g) → CH2CO* + 4 H2(g)", "rev-vdW-DF2": 2.45, "r²SCAN+rVV10": 2.64, "optB88-vdW": 2.44, "RPBE": 3.28, "range": "0.84 eV, 31% of their mean size (0.20 eV without RPBE)", "signs": "agree"}, "desorption": {"about": "Whole, by detailed balance with an ideal gas, assuming that every collision sticks with no barrier, on 15 sites a nm². It may react sooner. The adsorbate's atoms vibrate harmonically on a rigid slab, with imaginary modes and those under 50 cm⁻¹ raised to that, which understates the entropy of what is loosely bound.", "°C": [200, 300, 400], "rev-vdW-DF2_zero_point_change_on_adsorbing_eV": 0.06, "free_energy_of_adsorption_at_10_Pa_eV": {"rev-vdW-DF2": [-0.1, 0.16, 0.42], "r²SCAN+rVV10": [-0.34, -0.08, 0.18], "optB88-vdW": [-0.03, 0.23, 0.49], "RPBE": [0.63, 0.89, 1.15]}, "log10_rate_constant_per_s": {"rev-vdW-DF2": [3.0, 5.5, 7.2], "r²SCAN+rVV10": [0.5, 3.4, 5.4], "optB88-vdW": [3.8, 6.1, 7.7], "RPBE": [10.8, 11.9, 12.6], "range": [10.3, 8.5, 7.2], "range_without_RPBE": [3.3, 2.7, 2.3]}}, "in_rev-vdW-DF2": {"bonded": "C to 1 Ni (×2); O to 1 Ni", "bonds_to_the_slab_Å": {"C1–Ni(s)": [2.03], "C4–Ni(s)": [1.88], "O5–Ni(s)": [2.04]}, "own_bonds_Å": {"C1–H2": 1.09, "C1–H3": 1.09, "C1–C4": 1.39, "C4–O5": 1.22}, "bader_charge_e": -0.27, "bader_charges_e": {"C1": -0.08, "H2": 0.08, "H3": 0.08, "C4": 0.74, "O5": -1.09}, "work_function_eV": {"clean": 4.95, "with_it": 4.68}, "d_band_centre_of_the_bonded_atoms_when_clean_eV": -1.33, "largest_move_of_a_slab_atom_Å": 0.33, "wavenumbers_cm-1": "95 117 179 293 313 377 561 590 757 903 985 1352 1732 3013 3098", "poses_and_their_eV_above_it_on_the_structures_mesh": [["C to 1 Ni (×2); O to 1 Ni", 0.0], ["C to 1 Ni (×2); O to 1 Si", 0.04], ["C to 2 Ni; C to 1 Ni", 0.13], ["C to 1 Ni (×2); O to 1 Ni", 0.13], ["C to 1 Ni; C to 1 Ni and 1 Si; O to 1 Ni and 1 Si", 0.22]], "structure_Å": "C1 0.00 0.00 2.15; H2 -0.32 -0.97 2.54; H3 0.92 0.42 2.57; C4 -0.95 0.86 1.61; O5 -1.85 1.67 1.77; Ni(s) -0.08 0.10 0.12; Ni(s) -2.61 2.50 0.06"}, "run_times": ["a search for a fragment's poses with the learned potential PET-MAD (77 atoms): 519 s on 16 vCPUs (Intel Xeon).", "relaxations with a learned potential, and not DFT (77 atoms): 19 s on one shared H100.", "rev-vdW-DF2 relaxation of a slab, 6 runs (72 to 77 atoms): 23 to 161 s each on 16 vCPUs (AMD EPYC, Intel Xeon).", "rev-vdW-DF2 single point on a slab, with a search for lower electronic states, 4 runs (72 to 77 atoms): 21 to 906 s each on 16 vCPUs (AMD EPYC, Intel Xeon).", "r²SCAN+rVV10 single point on a slab, with a search for lower electronic states, 2 runs (72 to 77 atoms): 89 to 429 s each on 16 vCPUs (AMD EPYC, Intel Xeon).", "optB88-vdW single point on a slab, with a search for lower electronic states, 2 runs (72 to 77 atoms): 32 to 93 s each on 16 vCPUs (AMD EPYC, Intel Xeon).", "RPBE single point on a slab, with a search for lower electronic states, 2 runs (72 to 77 atoms): 26 to 43 s each on 16 vCPUs (AMD EPYC).", "rev-vdW-DF2 force constants of an adsorbate by finite differences in the DFT code (77 atoms): 314 s on 16 vCPUs (AMD EPYC)."]}